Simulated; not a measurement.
{"formula": "FeGaAl", "space_group": "Pmmm", "property": "band gap", "method": {"name": "HSE06, without phonons or spin–orbit coupling", "program": "dft", "known_error": "In our tests HSE06 closed several narrow gaps, of up to 0.3 eV, and an optical one of 0.75 eV. A zero can also be false where the real crystal has a lower symmetry."}, "notes": ["The remaining notes are on the crystal's structure and ground state.", "r²SCAN puts the magnetic metals Cr, Fe and Co too low in energy beside many of their compounds, so one that has been made can seem unstable, most of all where that element is among its competing phases.", "r²SCAN can give a metal moments that are too large, or that the real one lacks, and can choose the wrong order."], "values": {"band_gap_eV": 0.0}, "structure": {"cell": {"a": 2.6, "b": 4.206, "c": 4.24}, "sites": [["Fe", "1a", 0, 0, 0], ["Ga", "1f", 0.5, 0.5, 0], ["Al", "1d", 0.5, 0, 0.5]], "relaxed_in": "r²SCAN", "starting_structure": "a calculated one from the Alexandria database"}, "ground_state": {"method": "r²SCAN", "program": "dft", "energy_above_hull_meV_per_atom": 12, "band_gap_eV": 0.0, "magnetic_order": "antiferromagnetic"}, "notes_on_the_results": {"notes": ["The valence and conduction bands overlap, by at least 0.14 eV."]}, "run_times": {"this_property": ["HSE06 single point with band energies (6 atoms, 216 k-points, bands at 7 k-points, spin-polarised): 28 s on 16 vCPUs (AMD EPYC).", "HSE06 single point (6 atoms, 216 k-points, spin-polarised): 1.7 min on 16 vCPUs (Intel Xeon).", "Together these used 35 vCPU-minutes."]}}